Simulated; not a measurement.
{"guest": "Cu", "face": "NiAl(110)", "about": "Cu in place of Ni, from the face inwards. That bears on whether it gathers at the face of a growing film of NiAl, or is buried in it. The face was cut from the crystal with a = 2.88 Å, with Al and Ni outermost.", "method": "Plane-wave PAW DFT in VASP 6.6.1, with its usual datasets at 450 eV. rev-vdW-DF2 made the structures, from the proposals of the learned potential PET-MAD. RPBE, BEEF-vdW and r²SCAN+rVV10 are single points on those, with all lengths scaled to each one's own lattice. The face is an ideal one, in a small cell with no other defect, and energies are electronic unless they say otherwise. The slab is Al36Ni36, 10.3 Å thick with its lowest 24 atoms held, in a cell of 0.70 nm² by 23.7 Å. Its k-mesh is 3×3 for structures and 4×4 shifted for energies, which are extrapolated from a Gaussian smearing of 0.2 eV, and have a dipole correction. The slab's runs have no spin, and each state was tested for a magnet from one start in rev-vdW-DF2. Against rev-vdW-DF2's, lengths are +1.3% in RPBE, +0.7% in BEEF-vdW, -0.7% in r²SCAN+rVV10. The guest is counted from solid Cu, and the atom that it replaces from ferromagnetic solid Ni, which needn't be in equilibrium with this compound.", "search": "One Ni atom was replaced in each of 3 of its planes. At each site, PET-MAD relaxed 32 starts up to 1.5 Å off the site, and DFT the lowest one or two that stayed within 2.4 Å of it and left the other atoms on theirs. Any structure in which whole planes of the film had slid was set aside, even if lower, since these values are for the unfaulted film. The guest may be lower between the atoms, on top of the face, or where a neighbour has filled the site, none of which is sought here, and nor is any barrier.", "known_errors": ["Our check against measurements, mostly quoted ones, had only lone atoms in pure metals, with no halogen and only two on a lattice site. It added the interstitials' zero-point energies. For the deepest H's energy against the enthalpy of solution in the bulk, in 14 cases (H), rev-vdW-DF2 was off by a mean 0.11 eV (24% of their mean size), and by 21% in the changes between them, which met our mark. The first figure is 42% in RPBE, 52% in BEEF-vdW and 23% in r²SCAN+rVV10. For the face's state against the deepest, beside the enthalpy of segregation, in 15 cases (C, S, Si and H), rev-vdW-DF2 was off by a mean 0.29 eV (23% of their mean size), and by 56% in the changes between them, which missed our mark. The first figure is 25% in RPBE, 25% in BEEF-vdW and 30% in r²SCAN+rVV10. Those on a lattice site were off by 0.70 eV (50%) and 0.75 eV (79%), against measurements that we had marked beforehand as weak.", "In random samples, the differences between a case's states and tops moved by a mean 0.01 eV (1% of their mean size) and at most 0.10 eV, in 174 cases, with two more k-points each way in rev-vdW-DF2. Lone atoms' formation energies then moved by a mean 0.01 eV (1% of their mean size) and at most 0.14 eV, in 171 cases. The Bader charges' grid wasn't tested.", "Our DFT code, a second code with its own datasets, differed on the energies between states and tops by a mean 0.02 eV (1% of their mean size) and at most 0.14 eV, in 122 cases, and in r²SCAN+rVV10 by a mean 0.02 eV (1% of their mean size) and at most 0.15 eV, in 122 cases. It didn't repeat the formation energies.", "On lattice sites, a larger slab moved those differences in rev-vdW-DF2 by a mean 0.11 eV (13% of their mean size) and at most 0.53 eV, in 18 cases, and the formation energies by a mean 0.09 eV (5% of their mean size) and at most 0.59 eV, in 20 cases.", "Between the atoms, a larger slab moved those differences in rev-vdW-DF2 by a mean 0.08 eV (4% of their mean size) and at most 0.37 eV, in 9 cases, and the formation energies by a mean 0.05 eV (4% of their mean size) and at most 0.20 eV, in 9 cases.", "With three times the starts, on the same potential, 1 of 119 states and 1 of 15 tops were new or over 0.05 eV lower."], "sites": [{"site_under_the_outermost_atoms_Å": 0.2, "the_guest_lies": "in the site", "formation_energy_eV": {"rev-vdW-DF2": 0.46, "RPBE": 0.44, "BEEF-vdW": 0.47, "r²SCAN+rVV10": 0.43, "range": "0.04 eV, 9% of their mean size", "signs": "agree"}, "energy_over_that_at_4.2_Å_eV": {"rev-vdW-DF2": -0.39, "RPBE": -0.38, "BEEF-vdW": -0.4, "r²SCAN+rVV10": -0.39, "range": "0.02 eV, 5% of their mean size", "signs": "agree"}, "in_rev-vdW-DF2": {"move_off_the_site_Å": 0.17, "height_over_the_clean_face's_outermost_atoms_Å": -0.03, "nearest_neighbours_Å": {"Al": [2.54, 2.54, 2.54, 2.54, 2.55, 2.55], "Ni": [2.86, 2.86, 2.93, 2.93]}, "bader_charge_e": -1.02, "largest_move_of_a_film_atom_Å": 0.06, "it_and_its_neighbours_Å": "Cu 0.00 0.00 -0.03; Al -1.46 -2.08 0.00; Al 1.46 2.08 0.00; Al 0.48 -1.36 -2.12; Al -0.48 1.36 -2.12; Al -2.45 0.69 -0.01; Al 2.45 -0.69 -0.01; Ni -0.95 2.69 -0.19; Ni 0.96 -2.69 -0.19; Ni -1.91 -0.68 -2.14; Ni 1.91 0.68 -2.14"}}, {"site_under_the_outermost_atoms_Å": 2.1, "the_guest_lies": "in the site", "formation_energy_eV": {"rev-vdW-DF2": 0.77, "RPBE": 0.75, "BEEF-vdW": 0.79, "r²SCAN+rVV10": 0.76, "range": "0.04 eV, 5% of their mean size", "signs": "agree"}, "energy_over_that_at_4.2_Å_eV": {"rev-vdW-DF2": -0.08, "RPBE": -0.07, "BEEF-vdW": -0.08, "r²SCAN+rVV10": -0.07, "range": "0.01 eV, of values near zero", "signs": "agree"}, "in_rev-vdW-DF2": {"move_off_the_site_Å": 0.05, "height_over_the_clean_face's_outermost_atoms_Å": -2.1, "nearest_neighbours_Å": {"Al": [2.52, 2.52, 2.53, 2.53, 2.54, 2.54, 2.62, 2.62], "Ni": [2.78, 2.78, 2.88, 2.88, 2.9, 2.9]}, "bader_charge_e": -1.13, "largest_move_of_a_film_atom_Å": 0.08, "it_and_its_neighbours_Å": "Cu 0.00 0.00 -2.10; Al 1.45 2.06 -2.12; Al -1.45 -2.06 -2.12; Al 2.43 -0.69 -2.12; Al -2.43 0.69 -2.12; Al 0.49 -1.37 -4.18; Al -0.49 1.37 -4.18; Al 0.49 -1.38 0.08; Al -0.49 1.38 0.08; Ni -1.91 -0.68 -0.19; Ni 1.91 0.68 -0.19; Ni 0.96 -2.71 -2.14; Ni -0.96 2.71 -2.14; Ni 1.92 0.68 -4.16; Ni -1.92 -0.68 -4.16"}}, {"site_under_the_outermost_atoms_Å": 4.2, "the_guest_lies": "in the site", "formation_energy_eV": {"rev-vdW-DF2": 0.85, "RPBE": 0.82, "BEEF-vdW": 0.87, "r²SCAN+rVV10": 0.82, "range": "0.05 eV, 6% of their mean size", "signs": "agree"}, "in_rev-vdW-DF2": {"move_off_the_site_Å": 0.01, "height_over_the_clean_face's_outermost_atoms_Å": -4.15, "nearest_neighbours_Å": {"Al": [2.52, 2.52, 2.53, 2.53, 2.53, 2.53, 2.53, 2.53], "Ni": [2.85, 2.85, 2.88, 2.88, 2.89, 2.89]}, "bader_charge_e": -1.28, "largest_move_of_a_film_atom_Å": 0.05, "it_and_its_neighbours_Å": "Cu 0.00 0.00 -4.15; Al -1.45 -2.06 -4.16; Al 1.45 2.06 -4.16; Al 2.43 -0.69 -4.16; Al -2.43 0.69 -4.16; Al 0.49 -1.38 -2.08; Al -0.49 1.38 -2.08; Al 0.49 -1.37 -6.22; Al -0.49 1.37 -6.22; Ni -1.91 -0.67 -2.15; Ni 1.91 0.68 -2.15; Ni 0.96 -2.71 -4.15; Ni -0.96 2.72 -4.15; Ni 1.92 0.68 -6.20; Ni -1.92 -0.68 -6.20"}}], "run_times": ["rev-vdW-DF2 single points on a crystal at several volumes in VASP, 3 runs (1 to 2 atoms): 356 to 406 s each on 16 vCPUs (AMD EPYC).", "RPBE single points on a crystal at several volumes in VASP, 3 runs (1 to 2 atoms): 24 to 41 s each on 16 vCPUs (AMD EPYC).", "BEEF-vdW single points on a crystal at several volumes in VASP, 3 runs (1 to 2 atoms): 333 to 385 s each on 16 vCPUs (AMD EPYC).", "r²SCAN+rVV10 single points on a crystal at several volumes in VASP, 3 runs (1 to 2 atoms): 81 to 106 s each on 16 vCPUs (AMD EPYC).", "a search with the learned potential PET-MAD, 4 runs (72 atoms): 48 to 63 s each on 16 vCPUs (AMD EPYC).", "rev-vdW-DF2 relaxation of a slab in VASP, with the learned potential PET-MAD choosing the steps, 5 runs (72 atoms): 664 to 826 s each on 16 vCPUs (AMD EPYC).", "rev-vdW-DF2 single point on a slab in VASP, with Bader's charges by critic2, 4 runs (72 atoms): 453 to 894 s each on 16 vCPUs (AMD EPYC, Intel Xeon).", "RPBE, BEEF-vdW and r²SCAN+rVV10 single points on a slab in VASP, 4 runs (72 atoms): 2,386 to 4,463 s each on 16 vCPUs (AMD EPYC).", "rev-vdW-DF2 test for spin in VASP, 4 runs (72 atoms): 1,226 to 1,821 s each on 16 vCPUs (AMD EPYC, Intel Xeon)."]}